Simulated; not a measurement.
{"formula": "SrCu5P3", "space_group": "Cmcm", "property": "optical response and colour of a metal", "method": {"name": "r²SCAN", "program": "dft", "known_error": "In our tests on 21 metals, its reflectance near 633 nm missed the measured one by 4 percentage points in the median, but by 19 to 28 in copper, TiN and AuAl₂, and in an earlier test by 38 in VN."}, "notes": ["The spectrum is that of independent particles, without local fields or spin–orbit coupling. The free electrons' damping isn't calculated, but taken as 0.1 eV. The transitions between bands are smeared by 0.1 eV, and their lifetimes, which would smooth peaks and dips, are left out.", "A reflectance is a flat surface's at normal incidence, and the colour is that of its mirror reflection in daylight. They and ε are means over polarisations. The film is free-standing and has that mean ε, and the sunlight is AM1.5G. The sphere is far smaller than the wavelength, and a value for a range is a mean over photon energy. The dip is the lowest clear local minimum from 390 to 750 nm, and its place is only rough.", "r²SCAN puts the filled d bands of Cu too high, so any transitions from them begin too low, in a true metal by some tenths of an eV.", "The lowest plasmon is taken as the first energy at which ε₁ rises through zero with an ε₂ under 2, or under 5 if that zero is sharp. The strongest peak of energy loss can lie far higher. Over 8 eV ε₁ often grazes zero, so the plasmon can be many eV wide, and another zero could have counted. Its energy hasn't been tested against measurement."], "structure": {"cell": {"a": 3.797, "b": 12.123, "c": 11.791}, "sites": [["Sr", "4c", 0, 0.1629, 0.25], ["Cu", "4a", 0, 0, 0], ["Cu", "8f", 0, 0.1926, 0.5646], ["Cu", "8f", 0, 0.4456, 0.1457], ["P", "4c", 0, 0.8802, 0.25], ["P", "8f", 0, 0.3803, 0.5459]], "relaxed_in": "r²SCAN", "starting_structure": "a calculated one from the Alexandria database"}, "values": {"unscreened_plasma_energy_of_free_electrons_eV": 3.45, "least_unscreened_plasma_energy_over_polarisations_eV": 2.24, "polarisation_of_plasmon_and_onset": "along a", "lowest_plasmon_eV": 16.15, "interband_onset_eV": null, "reflectance_percent": {"450 nm": 41, "550 nm": 36, "633 nm": 33, "650 nm": 33}, "permittivity_at_633_nm": {"ε1": 6.4, "ε2": 9.6}, "dip_in_reflectance": {"wavelength_nm": 670, "reflectance_percent": 33}, "interband_ε2": {"0.5 eV": 32, "0.75 eV": 34, "1 eV": 20, "1.25 eV": 12, "1.5 eV": 8.6, "2 eV": 9.4, "3 eV": 13, "5 eV": 8.4}, "colour_CIELAB": {"L*": 67, "a*": -2, "b*": -6, "C*": 7}, "sunlight_absorbed_by_an_opaque_piece_percent": 53, "daylight_through_a_10_nm_film_percent": 38, "width_of_hyperbolic_range_eV": 0.0, "absorption_of_a_small_sphere_in_water_um2_per_um3": {"400 to 700 nm": 13, "700 to 1350 nm": 11}, "mean_interband_ε2_from_800_to_2500_nm": 21}, "ground_state": {"method": "r²SCAN", "program": "dft", "energy_above_hull_meV_per_atom": 0, "magnetic_order": "none"}, "notes_on_the_results": {"notes": ["The free electrons' plasma energy is 3.45 eV (4.3 along a, 3.4 along b and 2.2 along c). The plasmon is given for light polarised along a, where the crystal conducts best. That polarisation's ε₁ first rises through zero at 1.71 eV, but with an ε₂ of 5.2 that is too damped to count as a plasmon. The lowest zero that is sharp, or has little loss, is the plasmon at 16.15 eV.", "Up to 8 eV, the mean ε₂ of the transitions between bands has a local peak of 14 at 2.6 eV. For light polarised along a, the ε₂ of the transitions between bands is already over 1 at 0.3 eV, the lowest energy that is looked at, so no onset is given. A clear window, in which it stays under 1 just above the plasmon, is looked for only where the plasmon lies under 5 eV.", "At 633 nm, by axis, ε is 4.1 + 4.4i along a, 4.8 + 8.9i along b and 10 + 16i along c. Depending on the polarisation, it reflects 22% along a, 34% along b and 44% along c, a contrast of 23 points by the unrounded values.", "Between 0.5 and 5 eV, a small sphere of it in water absorbs with its most prominent peak at 1.60 eV, where its cross-section for each volume is 18 μm² per μm³ and ε is −2.0 + 5.8i for the polarisation that absorbs most. By 5 eV that cross-section has risen further, to 54. The sphere's plasmon needs ε₁ near −3.5 and a small ε₂.", "From 5.41 eV to 6.50 eV, ε₁ is negative for one polarisation and positive for another, and that is the widest of several such stretches. But to count as hyperbolic it has to be larger in size than ε₂ in both, and no such range is 0.05 eV wide. Within that stretch it comes nearest at 6.12 eV, where ε is −1.1 + 5.6i along a, 0.05 + 5.5i along b and 0.87 + 6.1i along c."]}, "run_times": {"this_property": ["r²SCAN single point with independent-particle optics (18 atoms, 240 k-points, 120-point k-mesh for the optics, 215 bands, k·p interpolation between the k-points): 4.8 min on 4 vCPUs (Intel Xeon Platinum 8488C)."]}}